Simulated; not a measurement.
{"formula": "ScCo2BC", "space_group": "Cmcm", "property": "orbital make-up of the electronic states", "method": {"name": "r²SCAN, with Löwdin's projections of the states", "program": "our DFT code", "known_error": "In our tests on 61 crystals, our DFT code and VASP agreed within 0.05 eV on a centre and 1 point on a share nine times in ten, but another choice of orbitals often changes a share by 10 to 60% of itself, and typically moves a centre by 0.1 eV, or by 0.3 for an early metal's d and 0.7 for a metal's p."}, "notes": ["Our DFT code projects the states on free atoms' orbitals, made orthogonal by Löwdin's method, and our own script averages over energy, so counts and shares are approximate.", "A shell's centre is the mean energy of the middle 80% of its filled states, over all its element's atoms, and its marks are the means around their 10% and 90% points. Its count includes its share of the bonds, so a formally empty shell has one too.", "Energies are from the Fermi level, and states are counted down to −12 eV, or −17 for Sc 3d, B 2p and C 2p. A shell may have gaps between its marks, so its centre is a mean and needn't be a level. Weight in a distant band can pull a mark far out, and the centre too.", "Densities of states are of both spins, and are converged to about 5%, except beside narrow peaks and in dips. Those at the Fermi level are averaged over about 0.1 eV, so beside a steep edge they take in its tail.", "The rest of the states lies in shells that aren't named, such as most elements' outer s, or in no orbital, as between the atoms. Most metals' empty p shells aren't projected on, so their neighbours' counts and shares take in part of that weight.", "The d shell of Sc is wide enough to take in part of the neighbours' states, so its weight in the filled states and at the Fermi level can be too high.", "The remaining notes are on the crystal's structure and ground state.", "r²SCAN puts the magnetic metals Cr, Fe and Co too low in energy beside many of their compounds, so one that has been made can seem unstable, most of all where that element is among its competing phases."], "structure": {"cell": {"a": 3.318, "b": 9.854, "c": 6.285}, "sites": [["Sc", "4c", 0, 0.4507, 0.25], ["Co", "8f", 0, 0.1711, 0.0605], ["B", "4c", 0, 0.7327, 0.25], ["C", "4a", 0, 0, 0]], "relaxed_in": "r²SCAN", "starting_structure": "a calculated one from the Alexandria database"}, "values": {"filled_shells": {"Sc 3d": {"electrons_per_atom": 1.9, "centre_eV": null, "lower_mark_eV": null, "upper_mark_eV": -0.5}, "Co 3d": {"electrons_per_atom": 7.8, "centre_eV": -2.5, "lower_mark_eV": -5.0, "upper_mark_eV": -0.6}, "B 2p": {"electrons_per_atom": 2.7, "centre_eV": -3.77, "lower_mark_eV": -5.8, "upper_mark_eV": -1.3}, "C 2p": {"electrons_per_atom": 3.3, "centre_eV": -4.46, "lower_mark_eV": -5.8, "upper_mark_eV": -1.9}}, "states_at_the_fermi_level_per_eV_per_atom": 0.54, "mean_states_per_eV_per_atom_in_ranges_from_the_fermi_level": {"−1.5 to 0 eV": 0.83, "−0.3 to 0 eV": 0.57, "0 to 0.3 eV": 0.42, "0 to 1.5 eV": 0.54}, "shares_at_the_fermi_level_percent": {"Co 3d": 62, "Sc 3d": 16, "C 2p": 9, "B 2p": 6, "the rest": 6}, "states_at_the_fermi_level_per_eV_per_atom_of_its_element": {"Sc 3d": 0.44, "Co 3d": 0.85, "B 2p": 0.17, "C 2p": 0.25}}, "ground_state": {"method": "r²SCAN", "program": "our DFT code", "energy_above_hull_meV_per_atom": 69, "magnetic_order": "none"}, "notes_on_the_results": {"notes": ["Part of Sc 3d lies far down, among the s bands, which pull its lower mark down to −9.0 eV, and can pull its centre too, which comes out at −3.22 eV, so neither is given as a value.", "Within 1.5 eV of the Fermi level the density of states, per eV and atom and averaged over about 0.1 eV, is highest (1.19) at −0.55 eV. It stays above half of that from −0.88 to −0.28 eV. Within 1.5 eV of the Fermi level it is lowest (0.29) at the upper end of that range."]}, "run_times": {"this_property": ["Our DFT code, r²SCAN single point with density of states (10 atoms, 726 k-points, 4,851-point k-mesh for the density of states): 19 s on 16 vCPUs (AMD EPYC)."]}}